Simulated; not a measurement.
{"formula": "AuAsO4", "space_group": "C2/c", "property": "doping limits", "method": {"name": "r²SCAN supercells of the charged native defects, at one k-point, corrected for their size, and set against HSE06's band edges", "program": "VASP 6.6.1, with our DFT code for the band edges and the permittivity, and pydefect 0.10.1 for the correction", "known_error": "Where two crystals' limits differed by 0.75 eV or more, the one with the lower value had reached the higher measured carrier density in 26 of 26 p-type pairs, mostly against three oxides, and 36 of 47 n-type ones, and in wide gaps the limits can be too hopeful by 0.7 eV or more."}, "notes": ["The limits are from vacancies of Au, As and O; the vacancy of a whole AsO₄ ion; interstitial Au, As and O; the antisites O on As, O on Au, As on O, As on Au and Au on O. Net charges are in brackets, with any spin. With its electrons paired, each is taken at its usual charges, or, if it has none, at growing charges of both signs, up to one that is too great for it, and beyond 4 only as far as its ions' full charges lead. Unpaired electrons are tried where one of those states has a level for them. A listed state needn't be the defect's stable one anywhere in the gap, and at a high charge may include carriers that the host traps beside it. No molecular ion was calculated as an interstitial. The supercell has 48 atoms, and its images lie 9.8 Å apart. There, at one mean-value k-point, away from Γ, VASP relaxed 108 defect structures with PBEsol, and then, with r²SCAN, each defect's best at each charge that it held. A relaxation stops, often at its first step in the second functional, once it is predicted to gain under 4 meV more in the first or 8 meV in the second, and that gain is counted. One that runs out of steps may have up to 50 meV left. The size correction (after Kumagai and Oba) uses a static permittivity of 5.1 to 6.9 by axis.", "A limit is the Fermi level at which the first of these native defects costs nothing, and says nothing of whether a dopant dissolves or is shallow.", "The remaining notes are on the crystal's structure and ground state.", "In our tests on compounds of Rh, Ir, Pd, Pt or Au with oxygen or a halogen, the gap in r²SCAN was typically 30 to 50% narrower than HSE06's, which may itself be too wide."], "values": {"host_band_gap_eV": 3.72, "p_type_limit_above_valence_band_eV": 0.46, "n_type_limit_below_conduction_band_eV": null, "growth_for_these_limits": "the one that needs the least gas"}, "structure": {"cell": {"a": 8.031, "b": 5.879, "c": 7.849, "beta": 96.33}, "sites": [["Au", "4c", 0.25, 0.25, 0], ["As", "4e", 0, 0.0658, 0.25], ["O", "8f", 0.0212, 0.2291, 0.0743], ["O", "8f", 0.1808, 0.0861, 0.7826]], "relaxed_in": "r²SCAN", "starting_structure": "a calculated one from the Materials Project"}, "ground_state": {"method": "r²SCAN", "program": "our DFT code", "energy_above_hull_meV_per_atom": 0, "magnetic_order": "none"}, "notes_on_the_results": {"notes": ["Aligned by the mean electrostatic potential, HSE06's valence-band top lies 0.89 eV below r²SCAN's, and its conduction-band bottom 0.52 eV above r²SCAN's, whose gap is 2.31 eV with the supercell's settings. These values leave out spin–orbit coupling, which widens the ground state's gap by 0.02 eV. In compounds of Au, HSE06's gap may err either way, and the limits with it, which we haven't checked. The chemical potentials are bounded by the crystal's competing phases, calculated in our DFT code with r²SCAN at 0 K, and by O₂ at 1000 K and 1 bar, with free energies from CODATA and the NIST-JANAF tables. Any lower form of its own formula is ignored.", "p-type limit: 0.46 eV, counted from the valence-band top into the gap. With the Fermi level there, interstitial Au (2+, spin 1/2) costs nothing. This is with chemical potentials, counted from the elements at 0 K, of 0.00 eV for Au, −3.18 eV for As and −0.42 eV for O, in equilibrium with elemental Au and solid As₂O₅ from the Materials Project. By these energies the crystal can't form from O₂ at 1000 K and 1 bar (−1.10 eV for O), so the growth that needs the least of that gas is taken, whether or not it is the best. For p-type doping it is usually the worst.", "In that growth, with the Fermi level at the valence-band top, the formation energies, in the order in which the donors would pin it, are −0.92 eV for interstitial Au (2+, spin 1/2), −0.21 eV for interstitial Au (+), −0.38 eV for interstitial Au (3+), 0.12 eV for Au on O (+), 0.48 eV for interstitial As (3+), 0.98 eV for As on O (3+), 0.76 eV for As on Au (2+), 0.56 eV for As on Au (+, spin 1/2), 2.26 eV for As on O (4+, spin 1/2), 1.16 eV for interstitial As (2+, spin 1/2), 4.45 eV for As on O (5+), 1.51 eV for the O vacancy (+, spin 1/2), 3.35 eV for As on O (+), 4.21 eV for O on As (+), 4.24 eV for the AsO₄ vacancy (+, spin 1) and 4.94 eV for O on Au (+). Where a defect costs more at a greater charge, by these energies it never takes that charge with the Fermi level in the gap. For As on O (2+) and a lower form of As on Au (2+) there is only a rough estimate from PBEsol, by which each would pin the Fermi level later. Interstitial Au (2+, spin 1/2) has 3 O at 2.03 to 2.25 Å.", "n-type limit: not settled, since the whole cell rearranged around the As vacancy (5−), which might pin first. The structures that did settle put it at −0.67 eV or more, counted from the conduction-band bottom into the gap. Only with the Fermi level at that value would interstitial O (2−) cost nothing. This is in the same growth.", "In that growth, with the Fermi level at the conduction-band bottom, the formation energies, in the order in which the acceptors would pin it, are 1.33 eV for interstitial O (2−), 2.16 eV for the Au vacancy (3−), 2.62 eV for O on As (3−), 2.95 eV for Au on O (3−), 2.17 eV for Au on O (2−, spin 1/2), 2.35 eV for the Au vacancy (2−, spin 1/2), 1.39 eV for interstitial O (−, spin 1/2), 4.46 eV for O on Au (3−), 3.29 eV for O on As (2−, spin 1/2), 1.68 eV for Au on O (−, spin 1), 3.85 eV for O on Au (2−, spin 1/2), 4.62 eV for As on O (2−, spin 1/2), 3.40 eV for O on Au (−), 4.72 eV for As on O (−) and 5.00 eV for O on As (−). Where a defect costs more at a greater charge, by these energies it never takes that charge with the Fermi level in the gap. Interstitial O (2−) has 1 As at 1.68 Å, and one O atom has moved 1.3 Å away from it.", "The O vacancy (2+), the AsO₄ vacancy (3+), the AsO₄ vacancy (2+), interstitial As (5+), interstitial As (4+), O on As (3+), O on As (2+), O on Au (3+), O on Au (2+), As on O (7+), As on O (6+), Au on O (3+) and Au on O (2+) are left out, since each doesn't hold that charge here, and takes electrons from the valence band or from distant atoms. Interstitial O (3−), O on As (5−), O on As (4−), O on Au (5−), O on Au (4−) and As on O (3−) are left out, since each doesn't hold that charge here, and gives electrons to the conduction band or to distant atoms. Whether a defect holds a charge was tested only in PBEsol or r²SCAN, so a state that is left out might be held with the Fermi level between r²SCAN's band edge and HSE06's. The p-type limit lies beyond r²SCAN's own band edge, so such a state could pin the Fermi level sooner. A hole or an electron in a wide orbital that is made of a band's own states is taken to move with that band's edge from r²SCAN to HSE06. The formation energies above include that change, which is 0.89 eV for the O vacancy (+, spin 1/2), 1.77 eV for As on O (5+), 0.89 eV for As on O (4+, spin 1/2), 1.03 eV for Au on O (3−) and 0.52 eV for Au on O (2−, spin 1/2)."]}, "run_times": {"this_property": ["Our DFT code, r²SCAN single point (12 atoms, 48 k-points): 9 s on 4 vCPUs (AMD EPYC).", "Our DFT code, HSE06 single point with band energies (12 atoms, 48 k-points, bands at 3 k-points): 54 s on 16 vCPUs (AMD EPYC).", "Our DFT code, r²SCAN single point with band energies (12 atoms, 108 k-points, bands at 4 k-points): 12 s on 4 vCPUs (AMD EPYC).", "Our DFT code, r²SCAN DFPT Γ-point phonons, permittivity and Born charges with their ground state (12 atoms, 96 k-points, further k-points of its own for the field's response): 31 s on 16 vCPUs (AMD EPYC).", "pydefect, finite-size charge corrections, 142 runs: 2 to 3 s each on 4 vCPUs, summing to 5.3 min.", "Its runs, timed or not, include those on the perfect crystal, and any on an element, but not those behind its hull of competing phases."]}}